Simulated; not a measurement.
{"material": "amorphous Si₆₅Al₂₃Ba₁₂ oxynitride with 19% N", "nominal_atomic_percent": {"Al": 8.81, "Ba": 4.59, "N": 11.73, "O": 49.99, "Si": 24.89}, "how_its_cells_were_made": "The learned potential PET-MAD-S 1.6 cooled 6 melts of about 98 atoms (starting temperature 3700 to 4300 K) at 81 to 95 K/ps, with its pressure corrected to DFT's, to 45% of their starting temperature, and then to 300 K in a few ps. VASP, in r²SCAN+rVV10 without spin, then relaxed each glass's atoms and volume at 0 K. Springs kept the hot anions from pairing. So fast a quench leaves more disorder than a real glass has, and the composition may really crystallise or unmix.", "cell": "Number 1 of 6. One cell's values scatter about the glass's.", "atoms_in_the_cell": {"Al": 9, "Ba": 4, "N": 11, "O": 49, "Si": 24}, "structure": {"method": "A learned potential's quench, last relaxed in r²SCAN+rVV10 by our DFT code.", "cubic_cell_side_angstrom": 10.795, "positions_angstrom": {"Al": [[7.16, 8.9, 2.21], [6.21, 4.51, 8.54], [6.62, 9.03, 6.27], [2.2, 4.24, 1.04], [9.2, 5.26, 8.87], [7.33, 3.99, 0.73], [7.83, 5.79, 6.51], [0.86, 1.69, 8.81], [4.35, 9.23, 8.25]], "Ba": [[1.84, 4.17, 6.74], [10.66, 5.92, 3.25], [9.04, 0.65, 10.57], [4.74, 6.74, 0.31]], "N": [[4.78, 3.1, 2.42], [8.74, 6.92, 9.47], [5.19, 5.61, 3.74], [8.72, 2.05, 5.44], [5.75, 10.17, 7.38], [2.14, 2.56, 2.01], [10.37, 8.42, 7.59], [1.02, 7.96, 2.29], [1.21, 6.78, 5.82], [7.77, 6.28, 4.7], [0.16, 4.88, 9.25]], "O": [[7.48, 4.88, 2.26], [7.68, 7.79, 7.09], [5.77, 8.17, 2.98], [6.94, 3.88, 4.75], [3.05, 8.7, 7.15], [3.12, 5.31, 2.09], [7.53, 9.21, 4.82], [1.15, 10.3, 6.21], [3.7, 2.84, 10.73], [5.16, 1.52, 8.84], [3.49, 8.86, 1.64], [9.82, 7.89, 5.02], [7.43, 10.61, 1.9], [8.91, 4.04, 10.56], [6.08, 5.58, 7.03], [9.44, 10.72, 6.9], [7.75, 1.42, 8.04], [8.34, 9.32, 9.27], [0.9, 7.36, 10.45], [9.8, 8.85, 0.53], [2.52, 5.22, 10.39], [7.19, 2.25, 1.06], [2.51, 2.21, 8.49], [7.13, 8.21, 0.58], [5.4, 7.74, 5.62], [2.18, 1.5, 4.72], [2.79, 3.97, 4.25], [2.05, 6.58, 8.32], [3.61, 6.18, 6.46], [8.99, 1.84, 2.76], [8.55, 8.01, 2.78], [3.35, 7.6, 3.89], [0.52, 10.78, 8.74], [0.22, 2.35, 10.31], [0.24, 3.05, 4.06], [10.68, 0.46, 4.16], [3.81, 0.57, 1.1], [9.59, 6.0, 6.92], [6.34, 4.71, 10.27], [0.42, 4.47, 1.13], [7.92, 4.48, 7.91], [3.86, 9.56, 9.9], [10.41, 2.27, 7.62], [4.54, 3.93, 8.37], [5.08, 7.56, 8.33], [6.63, 1.44, 3.77], [6.05, 1.93, 6.29], [1.5, 9.9, 0.4], [2.21, 9.91, 3.78]], "Si": [[3.15, 10.0, 0.5], [4.92, 7.29, 4.0], [6.15, 0.98, 7.64], [8.5, 8.18, 10.55], [9.09, 1.51, 7.03], [1.87, 2.71, 3.65], [1.35, 6.04, 9.65], [6.87, 5.17, 3.74], [4.05, 4.43, 3.13], [0.63, 8.51, 0.77], [3.97, 2.62, 9.13], [10.54, 3.88, 10.58], [8.35, 7.87, 4.36], [9.85, 1.85, 4.13], [3.74, 2.16, 1.49], [0.05, 10.04, 7.38], [7.04, 2.31, 5.07], [2.39, 7.26, 6.87], [5.01, 6.76, 6.94], [8.81, 8.12, 8.24], [7.43, 1.35, 2.38], [1.37, 0.07, 4.72], [10.53, 7.26, 6.33], [2.44, 8.54, 2.91]]}}, "density": {"method": "The volume that VASP's r²SCAN+rVV10 gave after the learned potential's quench.", "known_error": "It was 4% from the measured density (root mean square) in 45 oxide glasses and dense films.", "g_per_cm3": 3.17}, "thermal_conductivity": {"method": "Calculated by the harmonic theory of Allen and Feldman, in r²SCAN+rVV10 without spin, by our plane-wave PAW DFT code. That relaxed the cell's atoms again at its volume, to 0.003 eV/Å, and found its force constants by perturbation theory, at 500 eV and Γ. They were interpolated to 4×4×4 wavevectors, with the long-ranged forces of the Born charges. A mode's diffusivity sums its couplings to the others by the heat flux, and we gave that sum's delta function a Gaussian's standard deviation of 1.5 meV, which is four spacings of the lower half of the modes. The modes have Bose–Einstein statistics, and the structure is frozen at every temperature. Anharmonicity, the long free paths of sound waves, any electrons' heat and a film's interfaces are left out.", "known_error": "It usually reads low, and it failed its check on films. For about 55 bulk oxide glasses at room temperature, it gave a median 0.8 of the measured value, and 0.65 to 1.1 for eight in ten. About a quarter of those were measured as diffusivities, which we multiplied by our own heat capacities. For 19 oxide and nitride films the median was 0.8 too, but that range was 0.5 to 1.6, and it predicted the changes between one laboratory's films no better than assuming none. In–Zn and In–Ga–Zn oxides read 0.45 to 0.75, and no oxide of Hf or Zr could be checked. Other temperatures are nearly unchecked, and the cold values can be much lower still, as Si₃N₄'s was at 100 K.", "at_300_k_w_per_m_k": 0.926, "along_x_y_and_z_at_300_k_w_per_m_k": [0.975, 0.877, 0.925], "by_temperature_w_per_m_k": {"100 K": 0.409, "150 K": 0.604, "200 K": 0.745, "250 K": 0.849, "300 K": 0.926, "400 K": 1.03, "500 K": 1.09, "600 K": 1.14}}, "dielectric_response": {"method": "Perturbation theory in r²SCAN+rVV10 by our DFT code, on a shifted 2×2×2 mesh, with the ions' part from the harmonic modes at Γ. One soft mode can dominate that part in a cell.", "known_error": "These weren't themselves checked against measurements. In 356 oxide cells both constants were a median 2% above those of a method in VASP, whose static constant erred by about 25% against measured oxides. That one was 1.6 to 1.8 times too high for five of nine films with much La or Zr, and only 0.4 to 0.6 of the four highest measured constants, those of Nb₂O₅, SrTa₂O₆, LaLuO₃ and a bismuth borate.", "electronic_dielectric_constant": 2.79, "static_dielectric_constant": 8.31, "mean_born_charges_e": {"Al": 2.75, "Ba": 2.68, "N": -2.06, "O": -1.81, "Si": 3.15}}, "run_times": ["r²SCAN+rVV10 relaxation, perturbation theory with a field and Allen–Feldman sums in our DFT code (97 atoms): 346 s on 16 vCPUs (AMD EPYC)."]}